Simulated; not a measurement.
{"formula": "MgCl2", "space_group": "R-3m", "property": "electronic permittivity and Born charges", "method": {"name": "HSE06 perturbation theory, with the ions held, on the structure from r²SCAN+rVV10", "program": "dft", "known_error": "In our tests of HSE06 on 19 crystals without moments, the electronic permittivity was typically 2% from the measured one, and at worst 35% too low."}, "notes": ["The indices and the reflectance, at normal incidence, hold well below the gap and above the vibrations, and the polarisability is by Clausius and Mossotti's relation. A single permittivity is a mean over directions, and the single index and the reflectance follow from the mean electronic permittivity. The principal indices are listed lowest first, and the birefringence is their spread.", "Tensors have x along a and y in the plane of a and b, and a Born tensor is that of the atom at its site's listed position, with a row for each direction of the field.", "The structure's stability wasn't tested in HSE06.", "The remaining notes are on the crystal's structure and ground state.", "The gap of a halide in r²SCAN+rVV10 is typically 25 to 35% too narrow, by our tests."], "values": {"electronic_permittivity": 2.75, "refractive_index": 1.66, "principal_refractive_indices": [1.612, 1.681, 1.681], "birefringence": 0.069, "reflectance_below_the_gap": 0.061, "electronic_polarisability_Å3_per_formula_unit": 5.84, "electronic_permittivity_tensor": [[2.83, 0, 0], [0, 2.83, 0], [0, 0, 2.6]], "born_charges_e": [{"site": "Mg", "mean": 2.04, "tensor": [[2.28, 0, 0], [0, 2.28, 0], [0, 0, 1.57]]}, {"site": "Cl", "mean": -1.02, "tensor": [[-1.14, 0, 0], [0, -1.14, 0], [0, 0, -0.78]]}]}, "measured": ["Measured: refractive index 1.675 (at 589 nm).", "Measured: refractive index 1.59 (298 K)."], "structure": {"cell": {"a": 3.624, "c": 17.513}, "sites": [["Mg", "3a", 0, 0, 0], ["Cl", "6c", 0, 0, 0.2553]], "relaxed_in": "r²SCAN+rVV10", "starting_structure": "a calculated one from the Materials Project"}, "ground_state": {"method": "r²SCAN+rVV10", "program": "dft", "energy_above_hull_meV_per_atom": 0, "magnetic_order": "none"}, "run_times": {"this_property": ["HSE06 single point (3 atoms, 32 k-points): 4 s on 16 vCPUs (Intel Xeon).", "HSE06 DFPT permittivity and Born charges with their ground state (3 atoms, 32 k-points, further k-points of its own for the field's response): 7 s on 16 vCPUs (AMD EPYC).", "Together these used 2.9 vCPU-minutes."]}}